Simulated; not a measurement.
{"subject": "A step of wet etching: the Ge–Ge bond of Ge(GeH₃)₂(OH)–GeH₃, attacked in water by NH₂O⁻, with 3 further water molecules", "context": "The cluster is a free molecule that stands for one site of germanium, with no lattice to hold it. The etchant is met in alkalis with hydroxylamine. Clusters and etchants are crossed systematically, so this needn't be a workable etch, and one step's rate isn't a film's etch rate.", "cluster_smiles": "[OH][Ge:1]([GeH3])([GeH3])[GeH3:2]", "etchant_smiles": "[O-:3]N", "numbered_atoms": "1 is the centre, 2 leaves it, and 3 or an atom like it attacks. Protons on N, O, S and halogens are free to move, so the names are of the starting forms.", "total_charge": -1, "method": {"search": "A learned potential (OrbMol-v2), with a correction for the solvent that we fitted to DFT, searched at random for the complexes, intermediates and saddles, with protons passing directly or by way of the other molecules. It kept only paths on which the named etchant breaks the named bond, though a water may bind the centre too, and which leave the cluster's other bonds whole. So an attack by another of the molecules, on another bond or on a capping group may be faster. Most of that search ran on a quicker network that we taught to copy the potential, which then refined the lowest. All structures are closed shells, so no path by way of radicals, or of the solid's own electrons and holes, was searched.", "structures_and_vibrations": "B3LYP-D4 in PySCF, in a C-PCM continuum of water with SMD's radii (but at least 2 Å for metals), then converged the lowest candidates, followed each saddle downhill to both its ends by relaxations in short steps, and gave the vibrations, by differences of its forces. Its basis is def2-SVP on H to F, and def2-TZVP on heavier atoms without the main groups' f functions, with diffuse functions on N, chalcogens and halogens. Every structure, vibration and energy here is from DFT or beyond. ", "energies": "Final energies are single points by PySCF, in the def2-TZVPD basis with density fitting, in SMD's continuum of water at 25 °C, with SMD18's radii for Br and I and at least 2 Å for each metal. Elements past Kr have def2's scalar-relativistic core potentials, and there is no other relativity, no spin–orbit coupling and no counterpoise correction. The second continuum is C-PCM, with 1.2 times the van der Waals radii (1.32 Å for H, and at least 2.4 Å for metals) and no surface tensions. The values in a vacuum are on the same structures. There most ions with two or more negative charges don't bind their last electrons, which only the basis holds in. CCSD(T) is a composite estimate of its basis limit in a vacuum, with ωB97M-V's solvation energy added: Hartree–Fock in quadruple zeta, MP2's correlation extrapolated from triple and quadruple zeta (both by PySCF), and Psi4's DLPNO-CCSD(T) less its local MP2 in triple zeta, with its normal cut-offs, but for a tight one on pairs and looser ones on triples. The bases are jun-cc-pV(n+d)Z for H, B to F and Al to Cl, cc-pwCVnZ for the d block, and aug-cc-pwCVnZ less its highest diffuse shell for the heavier p block, with core potentials from Cu on. The d block's outer cores and the heavier p block's d shells are correlated, and other cores are frozen. On 14 small reactions of ours, the local approximation was 0.014 eV (0.6% of their mean size) from canonical CCSD(T) on average, and at most 0.04 eV (3%), and bound every complex a little too weakly.", "charges_and_bond_orders": "Charges, Wiberg's bond orders (both in intrinsic atomic orbitals) and frontier levels are ωB97M-V's in SMD. Atoms are numbered by their lines in that point's own structure, and angles are in degrees.", "free_energies": "A free energy adds to each method's energy the zero-point and thermal terms of a rigid rotor and harmonic oscillator, with Grimme's free-rotor entropy for soft modes, at 1 mol/L. Each state is the lowest arrangement that was found for it, with no symmetry number or entropy of conformers, so values are for one bond. Changes of conformer and of hydrogen bonds, the moves of protons away from an intermediate's centre or within the reactants' and products' complexes, and a metal's uptake of water are all taken to be fast.", "barriers_and_rates": "The barrier is the largest rise in free energy along the path, from the separate reactants, their complex, or any intermediate that is reached before that rise's top. B3LYP-D4, with estimated thermal terms, judges which minima off the path are so reached. But where such a minimum seemed deep enough to raise the barrier, and its way in lay within about 30 kJ/mol of that top, ωB97M-V at 25 °C settles it for all methods. Every method's barrier is along the path that is lowest by ωB97M-V, which needn't be its own lowest. Rates are Eyring's, with no tunnelling or recrossing. The continuum is that of pure water at 25 °C at every temperature, which is a rough stand-in for a hot or concentrated bath, and its own entropy is counted in the energy. Bringing molecules together costs a gas's entropy here, so a barrier from the separate reactants probably grows too fast with temperature, by roughly 15 kJ/mol in 100 K, and these rates give no reliable activation energy."}, "known_errors": "These calculations missed their check against measurements, in every method. On 31 measured rates of molecules in water, ωB97M-V's barriers are 13 kJ/mol (17%) off on average, which is over a hundredfold in rate. It orders 49 of 53 clearly different pairs of molecules' rates rightly, but its differences are about as far off as the measured ones are large. Against 19 etch rates of Si, Ge and their compounds, each taken as one site's barrier, it's 27 kJ/mol (30%) off, and orders only 16 of 21 clear pairs rightly, so it doesn't predict selectivities. Its 22 activation energies are 30 kJ/mol (51%) too low on average. No molecule tested an oxidation, fluoride's attack on Si, or any bond of Si or Ge but Si–O, and nothing tested HfO₂, ZrO₂, a low-k film or any III–V compound but AlN. For bonds of Ge, ωB97M-V rightly makes SiGe slower than Si in TMAH, but with a barrier 40 kJ/mol (46%) too high. That of Ge in H₂O₂ is 57 (83%) too high, which wrongly makes it slower than Si there, though it really etches far faster. In our own tests, three new searches in place of the one, with an earlier and less thorough way of following them up, moved 102 barriers by 4 kJ/mol (6%) on average, 13 of them by over 10, and by at most 26. Converging and vibrating the structures again in a triple-zeta basis on every atom moved 21 smaller cases' barriers by 1.2 kJ/mol (1.4%) on average, and by at most 4. The forces leave out the grid's response. Adding it, on a finer grid, moved 34 structures' free energies by 0.3 kJ/mol on average (0.4% of a typical barrier), and by at most 3.", "separate_reactants": {"about": "The zero of every level is the cluster alone at 1 mol/L, and the etchant together with its waters at 1 mol/L, each in the continuum. The etchant's waters are arranged as in a further search, for forms with fewer hydrogen bonds, whose softer vibrations lower the free energy. ", "cluster": {"centre": "Ge2", "centre's_charge": 0.46, "centre's_neighbours": [{"atoms": "Ge2–Ge5", "group": "GeH₃, which leaves", "length_ang": 2.448, "bond_order": 0.95, "charge": 0.26}, {"atoms": "Ge2–O1", "group": "OH", "length_ang": 1.853, "bond_order": 0.73, "charge": -0.89, "hydrogen_bonds_accepted": 0, "angle_from_the_leaving_atom": 108}, {"atoms": "Ge2–Ge3", "group": "GeH₃", "length_ang": 2.44, "bond_order": 0.97, "charge": 0.28, "angle_from_the_leaving_atom": 113}, {"atoms": "Ge2–Ge4", "group": "GeH₃", "length_ang": 2.448, "bond_order": 0.95, "charge": 0.26, "angle_from_the_leaving_atom": 112}], "highest_filled_eV": -8.948, "lowest_empty_eV": 0.971}, "etchant_with_its_waters": {"molecules": "H₂NO⁻ + 3 H₂O", "highest_filled_eV": -8.154, "imaginary_modes_counted_as_real_per_cm": ["20i"]}}, "mechanism": "associative: the centre takes a new group, and the bond breaks afterwards", "lowest_path_found": [{"point": "the reactants' complex", "molecules": "Ge₄H₉O⁻ + H₃NO + 3 H₂O", "free_energy_at_25_C_kJ_per_mol": {"ωB97M-V": 11.6, "PBE0-D3(BJ)": 4.9, "r²SCAN-D4": 4.1, "LC-ωPBE-D3(BJ)": 11.0, "ωB97M-V in C-PCM": 6.1}, "energy_without_thermal_terms_by_ωB97M-V_kJ_per_mol": -61.9, "centre": "Ge2", "centre's_charge": 0.48, "centre's_neighbours": [{"atoms": "Ge2–Ge5", "group": "GeH₃, which leaves", "length_ang": 2.454, "bond_order": 0.94, "charge": 0.22}, {"atoms": "Ge2–O1", "group": "O", "length_ang": 1.789, "bond_order": 0.86, "charge": -0.94, "hydrogen_bonds_accepted": 3, "angle_from_the_leaving_atom": 109}, {"atoms": "Ge2–Ge3", "group": "GeH₃", "length_ang": 2.452, "bond_order": 0.94, "charge": 0.23, "angle_from_the_leaving_atom": 109}, {"atoms": "Ge2–Ge4", "group": "GeH₃", "length_ang": 2.453, "bond_order": 0.94, "charge": 0.22, "angle_from_the_leaving_atom": 109}], "imaginary_modes_counted_as_real_per_cm": ["4i"]}, {"point": "saddle 1", "what": "Between the two ends of its descents, Ge2–O6 forms and H25 moves from O6 to O9.", "unstable_mode_per_cm": "826i", "that_mode_mostly_changes": ["O6–H25", "O9–H25"], "free_energy_at_25_C_kJ_per_mol": {"ωB97M-V": 29.5, "PBE0-D3(BJ)": 32.2, "r²SCAN-D4": 27.3, "LC-ωPBE-D3(BJ)": 33.3, "ωB97M-V in C-PCM": 28.5}, "energy_without_thermal_terms_by_ωB97M-V_kJ_per_mol": -31.0, "centre": "Ge2", "centre's_charge": 0.46, "centre's_neighbours": [{"atoms": "Ge2–Ge5", "group": "GeH₃, which leaves", "length_ang": 2.437, "bond_order": 0.96, "charge": 0.26}, {"atoms": "Ge2–O1", "group": "OH", "length_ang": 1.898, "bond_order": 0.63, "charge": -0.93, "hydrogen_bonds_accepted": 0, "angle_from_the_leaving_atom": 102}, {"atoms": "Ge2–Ge3", "group": "GeH₃", "length_ang": 2.436, "bond_order": 0.97, "charge": 0.28, "angle_from_the_leaving_atom": 117}, {"atoms": "Ge2–Ge4", "group": "GeH₃", "length_ang": 2.444, "bond_order": 0.95, "charge": 0.25, "angle_from_the_leaving_atom": 116}, {"atoms": "Ge2–O6", "group": "O(N)", "length_ang": 2.644, "bond_order": 0.12, "charge": -0.63, "hydrogen_bonds_accepted": 1, "angle_from_the_leaving_atom": 79}], "other_changing_bonds": [{"atoms": "O6–H25", "length_ang": 1.227, "bond_order": 0.41}, {"atoms": "O9–H25", "length_ang": 1.2, "bond_order": 0.45}], "other_imaginary_modes_counted_as_real_per_cm": ["15i"]}, {"point": "intermediate 1", "what": "an adduct", "molecules": "Ge₄H₁₂NO₂⁻ + 3 H₂O", "free_energy_at_25_C_kJ_per_mol": {"ωB97M-V": 19.7, "PBE0-D3(BJ)": 25.5, "r²SCAN-D4": 19.5, "LC-ωPBE-D3(BJ)": 27.4, "ωB97M-V in C-PCM": 19.7}, "energy_without_thermal_terms_by_ωB97M-V_kJ_per_mol": -52.1, "centre": "Ge2", "centre's_charge": 0.47, "centre's_neighbours": [{"atoms": "Ge2–Ge5", "group": "GeH₃, which leaves", "length_ang": 2.442, "bond_order": 0.95, "charge": 0.25}, {"atoms": "Ge2–O1", "group": "OH", "length_ang": 1.994, "bond_order": 0.5, "charge": -0.98, "hydrogen_bonds_accepted": 0, "angle_from_the_leaving_atom": 89}, {"atoms": "Ge2–Ge3", "group": "GeH₃", "length_ang": 2.447, "bond_order": 0.94, "charge": 0.24, "angle_from_the_leaving_atom": 118}, {"atoms": "Ge2–Ge4", "group": "GeH₃", "length_ang": 2.445, "bond_order": 0.95, "charge": 0.24, "angle_from_the_leaving_atom": 122}, {"atoms": "Ge2–O6", "group": "O(N)", "length_ang": 2.193, "bond_order": 0.32, "charge": -0.6, "hydrogen_bonds_accepted": 2, "angle_from_the_leaving_atom": 90}]}, {"point": "held point 1", "what": "No lower saddle was found for this part, in which Ge2–Ge5 breaks. In its place this is the structure relaxed with Ge2–Ge5 held apart, from which DFT falls to the bonded side when it's let go.", "force_left_on_that_bond_eV_per_ang": 0.09, "free_energy_at_25_C_kJ_per_mol": {"ωB97M-V": 63.5, "PBE0-D3(BJ)": 76.8, "r²SCAN-D4": 71.6, "LC-ωPBE-D3(BJ)": 86.1, "ωB97M-V in C-PCM": 60.6}, "energy_without_thermal_terms_by_ωB97M-V_kJ_per_mol": -7.1, "centre": "Ge2", "centre's_charge": 0.86, "centre's_neighbours": [{"atoms": "Ge2–Ge5", "group": "GeH₃, which leaves", "length_ang": 3.997, "bond_order": 0.04, "charge": -0.46}, {"atoms": "Ge2–O1", "group": "OH", "length_ang": 1.831, "bond_order": 0.75, "charge": -0.84, "hydrogen_bonds_accepted": 1, "angle_from_the_leaving_atom": 79}, {"atoms": "Ge2–Ge3", "group": "GeH₃", "length_ang": 2.44, "bond_order": 0.95, "charge": 0.28, "angle_from_the_leaving_atom": 70}, {"atoms": "Ge2–Ge4", "group": "GeH₃", "length_ang": 2.449, "bond_order": 0.93, "charge": 0.26, "angle_from_the_leaving_atom": 80}, {"atoms": "Ge2–O6", "group": "O(N)", "length_ang": 1.874, "bond_order": 0.66, "charge": -0.59, "hydrogen_bonds_accepted": 1, "angle_from_the_leaving_atom": 172}], "other_imaginary_modes_counted_as_real_per_cm": ["28i"]}, {"point": "intermediate 2", "what": "an intermediate with the bond broken and a new group on the centre", "molecules": "Ge₃H₉NO₂ + GeH₃⁻ + 3 H₂O", "free_energy_at_25_C_kJ_per_mol": {"ωB97M-V": 55.0, "PBE0-D3(BJ)": 63.2, "r²SCAN-D4": 59.6, "LC-ωPBE-D3(BJ)": 75.6, "ωB97M-V in C-PCM": 50.6}, "energy_without_thermal_terms_by_ωB97M-V_kJ_per_mol": -13.0, "centre": "Ge2", "centre's_charge": 0.88, "centre's_neighbours": [{"atoms": "Ge2–Ge5", "group": "GeH₃, which leaves", "length_ang": 4.251, "bond_order": 0, "charge": -0.38}, {"atoms": "Ge2–O1", "group": "OH", "length_ang": 1.817, "bond_order": 0.77, "charge": -0.84, "hydrogen_bonds_accepted": 1, "angle_from_the_leaving_atom": 49}, {"atoms": "Ge2–Ge3", "group": "GeH₃", "length_ang": 2.446, "bond_order": 0.94, "charge": 0.28, "angle_from_the_leaving_atom": 153}, {"atoms": "Ge2–Ge4", "group": "GeH₃", "length_ang": 2.446, "bond_order": 0.94, "charge": 0.27, "angle_from_the_leaving_atom": 69}, {"atoms": "Ge2–O6", "group": "O(N)", "length_ang": 1.86, "bond_order": 0.67, "charge": -0.58, "hydrogen_bonds_accepted": 1, "angle_from_the_leaving_atom": 92}]}, {"point": "saddle 2", "what": "Between the two ends of its descents, H11 moves from O1 to Ge5.", "unstable_mode_per_cm": "1368i", "that_mode_mostly_changes": ["O1–H11", "Ge5–H11"], "free_energy_at_25_C_kJ_per_mol": {"ωB97M-V": 87.0, "PBE0-D3(BJ)": 87.1, "r²SCAN-D4": 71.8, "LC-ωPBE-D3(BJ)": 97.8, "ωB97M-V in C-PCM": 76.3}, "energy_without_thermal_terms_by_ωB97M-V_kJ_per_mol": 26.7, "centre": "Ge2", "centre's_charge": 0.89, "centre's_neighbours": [{"atoms": "Ge2–Ge5", "group": "GeH₄, which leaves", "length_ang": 4.183, "bond_order": 0, "charge": -0.06}, {"atoms": "Ge2–O1", "group": "O", "length_ang": 1.784, "bond_order": 0.85, "charge": -0.9, "hydrogen_bonds_accepted": 3, "angle_from_the_leaving_atom": 42}, {"atoms": "Ge2–Ge3", "group": "GeH₃", "length_ang": 2.45, "bond_order": 0.92, "charge": 0.23, "angle_from_the_leaving_atom": 134}, {"atoms": "Ge2–Ge4", "group": "GeH₃", "length_ang": 2.448, "bond_order": 0.93, "charge": 0.24, "angle_from_the_leaving_atom": 70}, {"atoms": "Ge2–O6", "group": "O(N)", "length_ang": 1.862, "bond_order": 0.67, "charge": -0.63, "hydrogen_bonds_accepted": 0, "angle_from_the_leaving_atom": 115}], "other_changing_bonds": [{"atoms": "O1–H11", "length_ang": 1.309, "bond_order": 0.33}, {"atoms": "Ge5–H11", "length_ang": 1.786, "bond_order": 0.61}]}, {"point": "the products' complex", "molecules": "Ge₃H₈NO₂⁻ + GeH₄ + 3 H₂O", "free_energy_at_25_C_kJ_per_mol": {"ωB97M-V": 15.7, "PBE0-D3(BJ)": 28.6, "r²SCAN-D4": 15.9, "LC-ωPBE-D3(BJ)": 19.6, "ωB97M-V in C-PCM": 16.6}, "energy_without_thermal_terms_by_ωB97M-V_kJ_per_mol": -46.0, "centre": "Ge2", "centre's_charge": 0.91, "centre's_neighbours": [{"atoms": "Ge2–Ge5", "group": "GeH₄, which leaves", "length_ang": 4.045, "bond_order": 0, "charge": 0.39}, {"atoms": "Ge2–O1", "group": "O", "length_ang": 1.751, "bond_order": 0.97, "charge": -1.0, "hydrogen_bonds_accepted": 2}, {"atoms": "Ge2–Ge3", "group": "GeH₃", "length_ang": 2.459, "bond_order": 0.91, "charge": 0.2}, {"atoms": "Ge2–Ge4", "group": "GeH₃", "length_ang": 2.455, "bond_order": 0.92, "charge": 0.22}, {"atoms": "Ge2–O6", "group": "O(N)", "length_ang": 1.876, "bond_order": 0.63, "charge": -0.64, "hydrogen_bonds_accepted": 0}], "imaginary_modes_counted_as_real_per_cm": ["36i"]}], "barrier": {"at_25_C_kJ_per_mol": {"ωB97M-V": 87.0, "PBE0-D3(BJ)": 87.1, "r²SCAN-D4": 71.8, "LC-ωPBE-D3(BJ)": 97.8, "ωB97M-V in C-PCM": 76.3}, "range_over_the_methods_kJ_per_mol": 26.0, "that_range_as_percent_of_ωB97M-V's_barrier": 30, "by_ωB97M-V_it_runs": "from the separate reactants to saddle 2", "its_parts_by_ωB97M-V_kJ_per_mol": {"energy_in_a_vacuum": -46.9, "the_continuum": 73.6, "zero_point_energy": -0.4, "thermal_enthalpy": -3.2, "minus_T_times_entropy": 63.9}, "the_same_rise_by_the_structures'_B3LYP-D4_kJ_per_mol": 90.0}, "rates": [{"celsius": 25, "barrier_by_ωB97M-V_kJ_per_mol": 87.0, "log10_of_the_rate_per_second_with_1_mol_per_L_of_etchant": {"ωB97M-V": -2.4, "PBE0-D3(BJ)": -2.5, "r²SCAN-D4": 0.2, "LC-ωPBE-D3(BJ)": -4.3, "ωB97M-V in C-PCM": -0.6}, "log10_of_the_dilute_rate_constant_from_the_separate_reactants_by_ωB97M-V_L_per_mol_s": -2.4}, {"celsius": 80, "barrier_by_ωB97M-V_kJ_per_mol": 98.5, "log10_of_the_rate_per_second_with_1_mol_per_L_of_etchant": {"ωB97M-V": -1.7, "PBE0-D3(BJ)": -1.7, "r²SCAN-D4": 0.5, "LC-ωPBE-D3(BJ)": -3.3, "ωB97M-V in C-PCM": -0.1}}], "another_path": {"mechanism": "associative: the centre takes a new group, and the bond breaks afterwards", "points": ["the reactants' complex", "saddle 1", "intermediate 1", {"point": "saddle 3", "what": "Between the two ends of its descents, Ge2–Ge5 breaks and H11 moves from O1 to Ge5.", "unstable_mode_per_cm": "1402i", "that_mode_mostly_changes": ["O1–H11", "Ge5–H11"], "free_energy_at_25_C_kJ_per_mol": {"ωB97M-V": 91.3, "PBE0-D3(BJ)": 91.7, "r²SCAN-D4": 77.4, "LC-ωPBE-D3(BJ)": 102.7, "ωB97M-V in C-PCM": 82.5}, "energy_without_thermal_terms_by_ωB97M-V_kJ_per_mol": 32.9, "centre": "Ge2", "centre's_charge": 0.89, "centre's_neighbours": [{"atoms": "Ge2–Ge5", "group": "GeH₄, which leaves", "length_ang": 4.151, "bond_order": 0, "charge": -0.08}, {"atoms": "Ge2–O1", "group": "O", "length_ang": 1.786, "bond_order": 0.85, "charge": -0.92, "hydrogen_bonds_accepted": 3, "angle_from_the_leaving_atom": 43}, {"atoms": "Ge2–Ge3", "group": "GeH₃", "length_ang": 2.446, "bond_order": 0.93, "charge": 0.24, "angle_from_the_leaving_atom": 71}, {"atoms": "Ge2–Ge4", "group": "GeH₃", "length_ang": 2.449, "bond_order": 0.92, "charge": 0.24, "angle_from_the_leaving_atom": 121}, {"atoms": "Ge2–O6", "group": "O(N)", "length_ang": 1.874, "bond_order": 0.65, "charge": -0.59, "hydrogen_bonds_accepted": 1, "angle_from_the_leaving_atom": 130}], "other_changing_bonds": [{"atoms": "O1–H11", "length_ang": 1.305, "bond_order": 0.33}, {"atoms": "Ge5–H11", "length_ang": 1.795, "bond_order": 0.6}], "other_imaginary_modes_counted_as_real_per_cm": ["23i"]}, "the products' complex"], "barrier_at_25_C_kJ_per_mol": {"ωB97M-V": 91.3, "PBE0-D3(BJ)": 91.7, "r²SCAN-D4": 77.4, "LC-ωPBE-D3(BJ)": 102.7, "ωB97M-V in C-PCM": 82.5}}, "net_reaction": {"about": "That bond's reaction with the neutral reagent, between separate molecules in the continuum with no explicit water, each at 1 mol/L but for water, which is pure. Against eight measured equilibria, ωB97M-V's net reactions are 28 kJ/mol (109%) too favourable for the four in which HF replaces a borate's OH, and 6 (47%) off on average for the rest.", "smiles": "NO + [OH][Ge]([GeH3])([GeH3])[GeH3] >> N[O][Ge]([OH])([GeH3])[GeH3] + [GeH4]", "free_energy_at_25_C_kJ_per_mol": {"ωB97M-V": -6.3, "PBE0-D3(BJ)": 8.7, "r²SCAN-D4": -5.6, "LC-ωPBE-D3(BJ)": 0.4, "CCSD(T)": -0.3, "ωB97M-V in C-PCM": -5.8}, "energy_without_thermal_terms_by_ωB97M-V_kJ_per_mol": -0.2}, "other_saddles_or_held_points": {"about": "These are the structures' own B3LYP-D4 energies, with no thermal terms, above the reactants' complex. None is on the paths above.", "list": [{"between": ["the reactants' complex", "an adduct"], "is_a_saddle": true, "energy_kJ_per_mol": 44.1, "changing_bonds_ang": ["Ge–O 2.71", "O–H 1.18", "O–H 1.24"]}, {"between": ["the reactants' complex", "intermediate 2"], "is_a_saddle": true, "energy_kJ_per_mol": 81.9, "changing_bonds_ang": ["Ge–Ge 3.21"]}]}, "starts_in_the_search": 8964, "series": ["Ge–GeH₃, with OH or GeH₃ on the centre, in which what changes is the number of GeH₃ groups on the centre", "Ge(OH)–GeH₃, with SiH₃ or GeH₃ on the centre, in which what changes is the number of GeH₃ groups on the centre", "M(OH) with three M′H₃ groups, one of which leaves, in which what changes is the elements M and M′", "Ge(GeH₃)₂(OH)–GeH₃ with each etchant"], "structures_ang": {"the separate cluster": ["O 1.808 0.984 -0.810", "Ge 0.306 0.133 -0.140", "Ge 0.783 -2.222 -0.567", "Ge 0.159 0.662 2.246", "Ge -1.631 0.958 -1.389", "H 1.740 1.945 -0.694", "H 2.061 -2.662 0.175", "H -0.398 -3.080 -0.070", "H 0.976 -2.472 -2.077", "H 1.419 0.174 2.992", "H 0.029 2.186 2.452", "H -1.077 -0.023 2.864", "H -1.779 2.484 -1.209", "H -2.918 0.277 -0.878", "H -1.479 0.656 -2.895"], "the reactants' complex": ["O 0.104 -0.275 0.968", "Ge 0.890 0.284 -0.539", "Ge 0.288 2.622 -0.969", "Ge 0.166 -1.110 -2.423", "Ge 3.324 0.098 -0.288", "O -1.704 1.368 1.741", "N -2.830 1.156 0.887", "O 1.727 -0.508 3.014", "O -0.821 -2.687 0.797", "O -3.221 -1.476 -0.040", "H -1.001 0.690 1.433", "H 0.663 3.532 0.222", "H 1.037 3.154 -2.214", "H -1.225 2.796 -1.234", "H 0.942 -0.738 -3.708", "H 0.420 -2.611 -2.145", "H -1.340 -0.943 -2.723", "H 3.721 -1.302 0.237", "H 4.046 0.313 -1.638", "H 3.883 1.140 0.708", "H -2.801 1.893 0.173", "H -3.648 1.366 1.465", "H 2.507 -0.974 2.679", "H 1.119 -0.419 2.210", "H -0.417 -1.752 0.860", "H -0.370 -3.101 0.046", "H -2.412 -1.970 0.218", "H -3.049 -0.545 0.265"], "saddle 1": ["O 1.262 3.310 -1.355", "Ge 0.886 1.527 -0.825", "Ge -0.610 0.936 -2.654", "Ge 3.095 0.483 -0.884", "Ge -0.105 1.834 1.380", "O 0.155 -0.946 -0.243", "N 0.866 -1.738 0.706", "O -1.009 -3.712 1.224", "O -2.195 -1.445 0.097", "O -3.033 -0.625 2.479", "H 1.843 3.741 -0.710", "H -0.737 2.118 -3.643", "H -0.077 -0.283 -3.436", "H -2.024 0.594 -2.141", "H 3.069 -0.865 -1.637", "H 3.648 0.217 0.534", "H 4.092 1.417 -1.607", "H 0.332 0.744 2.380", "H -1.647 1.822 1.296", "H 0.317 3.203 1.969", "H 1.727 -2.049 0.245", "H 1.171 -1.112 1.460", "H -0.228 -3.093 1.137", "H -1.706 -3.165 0.807", "H -1.038 -1.185 -0.083", "H -2.678 -1.080 -0.659", "H -2.726 -0.904 1.565", "H -2.650 0.256 2.600"], "intermediate 1": ["O 0.814 2.915 -1.501", "Ge 0.467 1.189 -0.564", "Ge -1.251 0.536 -2.179", "Ge 2.770 0.433 -0.886", "Ge -0.229 2.461 1.401", "O -0.023 -0.678 0.478", "N 0.696 -1.037 1.651", "O -1.136 -2.876 2.597", "O -2.596 -0.859 1.054", "O 0.325 -2.721 -1.189", "H 1.099 2.750 -2.413", "H -0.649 0.555 -3.606", "H -1.898 -0.851 -1.969", "H -2.392 1.583 -2.168", "H 3.073 -0.994 -0.375", "H 3.771 1.394 -0.202", "H 3.089 0.460 -2.400", "H -0.513 1.589 2.644", "H -1.531 3.228 1.072", "H 0.830 3.514 1.801", "H 1.664 -1.237 1.375", "H 0.744 -0.209 2.256", "H -1.882 -2.422 2.163", "H -0.367 -2.291 2.337", "H -1.625 -0.763 0.808", "H -3.034 -1.076 0.218", "H 0.178 -1.947 -0.571", "H -0.394 -2.646 -1.833"], "held point 1": ["O -0.188 -1.059 0.672", "Ge 0.293 0.471 -0.210", "Ge -1.754 1.495 -1.054", "Ge 2.049 1.628 1.045", "Ge -1.842 1.958 2.825", "O 1.088 -0.175 -1.778", "N 2.305 -0.911 -1.561", "O -0.759 -1.850 -3.063", "O -2.149 -2.380 -0.666", "O 2.406 -2.115 0.958", "H 0.621 -1.550 0.948", "H -2.961 0.864 -0.340", "H -1.854 1.235 -2.570", "H -1.709 3.008 -0.791", "H 2.167 1.018 2.451", "H 1.700 3.122 1.146", "H 3.392 1.469 0.302", "H -3.051 2.940 2.426", "H -2.808 0.692 3.042", "H -1.874 2.381 4.377", "H 3.062 -0.298 -1.882", "H 2.264 -1.682 -2.236", "H -0.097 -1.233 -2.685", "H -1.316 -2.081 -2.287", "H -2.921 -1.799 -0.584", "H -1.447 -1.935 -0.125", "H 2.886 -1.540 1.573", "H 2.498 -1.673 0.068"], "intermediate 2": ["O 0.015 0.163 -1.197", "Ge 0.573 -0.795 0.242", "Ge 3.010 -0.953 0.094", "Ge -0.816 -2.779 0.584", "Ge -3.287 -0.289 -1.466", "O 0.113 0.243 1.715", "N 0.768 1.520 1.767", "O 2.601 2.675 -0.104", "O -2.585 0.613 2.185", "O 1.608 1.811 -2.609", "H -0.973 0.069 -1.348", "H 3.647 -0.242 1.299", "H 3.382 -2.447 0.130", "H 3.510 -0.333 -1.220", "H -2.208 -2.387 1.104", "H -0.120 -3.696 1.607", "H -0.945 -3.521 -0.758", "H -4.070 -0.021 -0.088", "H -3.930 -1.738 -1.678", "H -4.375 0.474 -2.360", "H 0.008 2.208 1.776", "H 1.192 1.562 2.699", "H 1.982 2.198 0.501", "H 2.314 2.409 -1.004", "H -3.036 0.392 1.349", "H -1.633 0.438 2.001", "H 2.253 1.254 -3.070", "H 1.002 1.171 -2.153"], "saddle 2": ["O -0.434 0.269 -0.692", "Ge 0.081 -0.850 0.598", "Ge 2.391 -1.582 0.233", "Ge -1.604 -2.570 1.039", "Ge -3.227 -0.294 -1.901", "O 0.023 0.078 2.212", "N 1.047 1.074 2.368", "O 2.269 2.515 0.253", "O -0.656 2.918 -0.092", "O 1.627 1.138 -2.129", "H -1.617 0.025 -1.194", "H 2.716 -2.762 1.172", "H 2.538 -2.058 -1.226", "H 3.404 -0.451 0.489", "H -1.059 -3.579 2.070", "H -1.935 -3.324 -0.263", "H -2.897 -1.943 1.595", "H -4.408 -0.576 -0.903", "H -3.349 -1.540 -2.853", "H -3.867 0.824 -2.804", "H 0.570 1.864 2.815", "H 1.687 0.704 3.079", "H 2.160 2.021 -0.589", "H 1.885 1.918 0.946", "H -0.643 1.944 -0.283", "H 0.289 3.108 0.051", "H 0.833 0.759 -1.646", "H 2.176 0.370 -2.347"], "the products' complex": ["O -0.454 0.840 0.747", "Ge 0.889 0.175 -0.157", "Ge 0.213 -0.924 -2.251", "Ge 2.472 -1.090 1.228", "Ge -1.538 -2.540 1.603", "O 2.004 1.595 -0.666", "N 1.350 2.546 -1.520", "O -2.707 0.977 -0.481", "O -0.165 1.058 3.332", "O -1.334 2.411 -2.477", "H -0.891 -2.544 0.210", "H 0.757 -0.159 -3.477", "H 0.799 -2.353 -2.294", "H -1.319 -1.035 -2.384", "H 3.923 -0.864 0.749", "H 2.385 -0.669 2.711", "H 2.174 -2.600 1.141", "H -2.025 -3.964 1.939", "H -0.505 -2.098 2.651", "H -2.738 -1.579 1.616", "H 1.968 2.649 -2.331", "H 1.401 3.441 -1.022", "H -1.819 0.887 0.023", "H -2.880 0.093 -0.835", "H -0.262 0.965 2.326", "H 0.579 0.478 3.552", "H -1.865 1.914 -1.814", "H -0.410 2.390 -2.119"], "saddle 3": ["O -0.881 0.416 -0.496", "Ge -0.189 -0.750 0.666", "Ge 1.319 -2.331 -0.436", "Ge -1.916 -1.630 2.162", "Ge -0.790 -0.557 -3.437", "O 1.025 0.182 1.748", "N 0.429 1.155 2.626", "O 2.895 1.528 0.198", "O -1.828 2.314 1.292", "O 0.730 2.405 -1.347", "H -0.862 -0.017 -1.727", "H 2.011 -3.220 0.617", "H 0.508 -3.229 -1.389", "H 2.393 -1.579 -1.245", "H -2.841 -0.510 2.675", "H -1.263 -2.336 3.368", "H -2.766 -2.658 1.389", "H -1.495 -1.915 -3.799", "H 0.641 -0.808 -4.039", "H -1.403 0.387 -4.537", "H 0.439 0.726 3.558", "H 1.117 1.913 2.668", "H 2.231 1.905 -0.423", "H 2.333 0.984 0.794", "H -1.120 1.998 1.905", "H -1.669 1.725 0.518", "H 0.816 2.227 -2.296", "H 0.134 1.676 -1.013"]}, "run_times": ["search by a learned potential (OrbMol-v2) plus a model of solvation (28 atoms): 542 s on 32 vCPUs (Intel Xeon).", "convergence of saddles, with the descents to their ends, by B3LYP-D4 in C-PCM water, in PySCF, 7 runs (28 atoms): 236 to 2,183 s each on 16 vCPUs (AMD EPYC, Intel Xeon).", "relaxation of the lowest candidates by B3LYP-D4 in C-PCM water, in PySCF, 4 runs (28 atoms): 598 to 1,058 s each on 16 vCPUs (AMD EPYC, Intel Xeon).", "vibrations by B3LYP-D4 in C-PCM water, in PySCF, 8 runs (28 atoms): 694 to 1,648 s each on 32 vCPUs (AMD EPYC, Intel Xeon).", "def2-TZVPD single points in PySCF, in four functionals in SMD water, and in ωB97M-V also in C-PCM and a vacuum, 9 runs (28 atoms): 795 to 1,258 s each on 8 vCPUs (AMD EPYC, Intel Xeon).", "search by a learned potential (OrbMol-v2) plus a model of solvation, 3 runs (13 to 15 atoms): 31 to 217 s each on 16 vCPUs (AMD EPYC, Intel Xeon).", "relaxation of the lowest candidates by B3LYP-D4 in C-PCM water, in PySCF, 2 runs (15 atoms): 80 to 170 s each on 8 vCPUs (AMD EPYC).", "vibrations by B3LYP-D4 in C-PCM water, in PySCF, 2 runs (15 atoms): 257 to 258 s each on 16 vCPUs (AMD EPYC, Intel Xeon).", "relaxation of the lowest candidates by B3LYP-D4 in C-PCM water, in PySCF, 3 runs (5 to 13 atoms): 22 to 147 s each on 4 vCPUs (AMD EPYC).", "vibrations by B3LYP-D4 in C-PCM water, in PySCF, 3 runs (5 to 13 atoms): 15 to 181 s each on 4 vCPUs (AMD EPYC).", "search by a learned potential (OrbMol-v2) plus a model of solvation, 2 runs (5 atoms): 15 to 72 s each on 4 vCPUs (AMD EPYC).", "def2-TZVPD single points in PySCF, in four functionals in SMD water, and in ωB97M-V also in C-PCM and a vacuum, 5 runs (5 to 15 atoms): 25 to 331 s each on 4 vCPUs (AMD EPYC)."]}